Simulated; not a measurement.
{"formula": "AgBiGeTe3", "space_group": "P2_1/m", "property": "relaxed structure and formation energy", "method": {"name": "r²SCAN+rVV10", "program": "dft"}, "notes": ["The hull is built from a list of measured and predicted phases of these elements, in the same method. Most of those were relaxed by a learned potential and then loosely by DFT, which in a few left the potential's cell as it was.", "In our tests the cohesive energies of 22 transition metals missed by 0.4 eV per atom on average, and a compound carries its elements' errors in proportion.", "Without spin–orbit coupling, which lowers free atoms of Tl, Pb, Bi and Po, the cohesive energy is too high.", "A label such as Te1 counts that element's sites, in the structure's order.", "r²SCAN+rVV10 puts Cu's and Ag's filled d levels too high, so such a compound's gap is typically 0.6 to 1.1 eV too narrow, and can close."], "caution": "Some of these results are doubtful; see the notes after them.", "values": {"formation_energy_eV_per_atom": -0.071, "energy_above_hull_meV_per_atom": 91, "cohesive_energy_eV_per_atom": 2.95, "band_gap_eV": 0.0, "states_at_fermi_level_per_eV_per_atom": 0.05, "unenhanced_sommerfeld_coefficient_mJ_per_K2_per_mol_of_atoms": 0.13, "density_g_per_cm3": 7.43, "volume_Å3_per_atom": 28.75, "magnetic_order": "none", "formation_energy_with_spin_orbit_eV_per_atom": -0.047, "band_gap_with_spin_orbit_eV": 0.0, "states_at_fermi_level_with_spin_orbit_per_eV_per_atom": 0.21, "dimensions_of_bonding": 3, "is_polar": false, "nearest_neighbours_Å": {"Ge–Te": 2.78, "Ag–Te": 2.79, "Bi–Te": 3.1}, "neighbours": {"Ag": "4 Te (1 at 2.79 and 3 at 2.91 Å) and 2 Ag at 2.81 Å [AgTe₄, with angles of 92, 100, 110 and 122°]", "Bi": "7 Te at 3.10 to 3.59 Å", "Ge": "5 Te (1 at 2.78, 2 at 2.81 and 2 at 3.12 Å) [1 more Te at 3.50 Å]", "Te1": "1 Ag at 2.79 Å, 2 Ge at 2.81 Å and 3 Bi (2 at 3.48 and 1 at 3.59 Å)", "Te2": "3 Ge (1 at 2.78 and 2 at 3.12 Å) and 2 Bi at 3.10 Å", "Te3": "3 Ag at 2.91 Å and 2 Bi at 3.16 Å"}, "shortest_distances_of_other_pairs_Å": {"Ag–Bi": 3.66, "Ag–Ge": 3.76}, "lowest_mixture_of_other_formulas": [{"formula": "BiGeTe3", "space_group": "P-31m", "share_of_atoms": 0.556, "formation_energy_eV_per_atom": -0.189, "structure_is_by_analogy": true}, {"formula": "Ag2Te", "space_group": "P2_1/c", "share_of_atoms": 0.25, "formation_energy_eV_per_atom": -0.081, "structure_is_from": "the Materials Project"}, {"formula": "Bi2Te3", "space_group": "R-3m", "share_of_atoms": 0.139, "formation_energy_eV_per_atom": -0.268, "structure_is_from": "the Materials Project"}, {"formula": "Ge", "share_of_atoms": 0.056}], "energy_above_that_mixture_meV_per_atom": 91}, "structure": {"cell": {"a": 8.712, "b": 4.192, "c": 9.696, "beta": 103.05}, "sites": [["Ag", "2e", 0.0725, 0.25, 0.087], ["Bi", "2e", 0.2142, 0.25, 0.7591], ["Ge", "2e", 0.6834, 0.25, 0.6228], ["Te", "2e", 0.1022, 0.25, 0.3791], ["Te", "2e", 0.5657, 0.25, 0.3314], ["Te", "2e", 0.7305, 0.25, 0.9908]], "relaxed_in": "r²SCAN+rVV10", "before_relaxation": {"source": "a calculated one from the Alexandria database", "space_group": "P2_1/m", "cell": {"a": 8.876, "b": 4.229, "c": 9.766, "beta": 102.14}, "sites": [["Ag", "2e", 0.0727, 0.25, 0.089], ["Bi", "2e", 0.2077, 0.25, 0.753], ["Ge", "2e", 0.6821, 0.25, 0.6262], ["Te", "2e", 0.104, 0.25, 0.3824], ["Te", "2e", 0.5699, 0.25, 0.3339], ["Te", "2e", 0.7362, 0.25, 0.9961]]}}, "notes_on_the_results": {"notes": ["DFT reaches this structure both by itself and after a learned potential has taken the relaxation's first steps. No distortion of lower symmetry was looked for, except any that an order of spins or orbitals brings, so the crystal may be unstable against one.", "The values with spin–orbit coupling rest on a further run, with no atom moved. All the others leave it out. In our tests on four compounds of Pb, formation energies lay 0.12 eV per atom below measured enthalpies on average without the coupling, and 0.03 below with it. The coupling's change in the states at the Fermi level is only rough, above all near a band's edge, since its tetrahedra aren't corrected for the bands' curvature. The states vary steeply with energy near the Fermi level, so their average can be far from the density at that level itself.", "The states at the Fermi level are averaged over about 0.1 eV. Its bands overlap so little that this average may be what gives it most of them, so they and the Sommerfeld coefficient are only rough.", "Through its 4 Te, Ag shares edges with 2 Ag and 3 Bi, and corners with 2 Ag (Ag–Te–Ag 92°), 3 Bi and 2 Ge. Through its 7 Te, Bi shares faces with 2 Bi, edges with 3 Ag, 2 Bi and 4 Ge, and corners with 3 Ag and 4 Ge. Through its 5 Te, Ge shares edges with 4 Bi and 4 Ge, and corners with 2 Ag and 4 Bi.", "The formation energy is relative to fcc Ag, rhombohedral Bi, diamond Ge and trigonal Te.", "Another structure of this formula, one from the Materials Project in space group Imm2, lies 28 meV per atom below the crystal. That structure has a formation energy of −0.099 eV per atom and 28.3 Å³ per atom, and is listed with 6 atoms in its primitive cell. On its own mesh of k-points, that structure's gap is 0.1 eV in r²SCAN+rVV10 (a full calculation, which looks between those k-points, may find it up to 1 eV narrower, or closed).", "No moments survive from a start with parallel spins.", "Any gap is under 0.05 eV, as the valence and conduction bands touch or nearly do. They are at most 0.02 eV apart.", "With spin–orbit coupling it has no gap, as the valence and conduction bands overlap by at least 0.16 eV."], "on_the_method": {"known_error": "On compounds with a large volume per atom in our tests, it missed measured formation enthalpies by 0.06 eV per atom and volumes by 1.7% on average. Its competing phases and elements may have used any of our builds. Put on one zero, their energies agreed within 0.13 meV per atom in nine of ten, but about one magnetic run in fifty ended in another state."}}, "run_times": {"relaxation_and_ground_state": ["The learned potential PET-MAD, first guess at the structure, which DFT may not use (12 atoms): 12 s on 4 vCPUs (Intel Xeon).", "r²SCAN+rVV10 single point, 4 runs (12 atoms): from 12 s (30 k-points, spin-polarised) to 26 s (36 k-points, spin-polarised, light settings) on 4 vCPUs, summing to 67 s.", "r²SCAN+rVV10 single point, 2 runs (12 atoms, 144 k-points): 10 to 11 s each on 16 vCPUs (AMD EPYC).", "r²SCAN+rVV10 relaxation, 4 runs (12 atoms): from 12 s (30 k-points, 5 steps) to 22 s (30 k-points, 8 steps) on 16 vCPUs, summing to 69 s.", "r²SCAN+rVV10 single point with band energies, 4 runs (12 atoms, 72 k-points): from 7 s (bands at 18 k-points) to 27 s (bands at 78 k-points) on 16 vCPUs, summing to 62 s.", "r²SCAN+rVV10 single point with density of states (12 atoms, 70 k-points, 560-point k-mesh for the density of states): 29 s on 16 vCPUs (Intel Xeon).", "r²SCAN+rVV10+SOC single point with density of states (12 atoms, 70 k-points, 560-point k-mesh for the density of states): 2.2 min on 16 vCPUs (Intel Xeon).", "r²SCAN+rVV10+SOC single point with band energies (12 atoms, 70 k-points, bands at 14 k-points): 20 s on 16 vCPUs (AMD EPYC).", "Together these used 94 vCPU-minutes."]}}